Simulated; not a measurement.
{"formula": "Na2ZnSn2S6", "space_group": "Fdd2", "property": "dielectric response", "method": {"name": "r²SCAN perturbation theory for the field, and r²SCAN+rVV10 finite displacements for the vibrations, at 0 K", "program": "dft", "known_error": "In our tests against measurements, in r²SCAN, electronic permittivities of main-group and closed-shell compounds were typically 4% too high (65 crystals), and static ones under 20 were 4% off (85, mostly measured at room temperature)."}, "notes": ["The indices and the reflectance, at normal incidence, hold well below the gap and above the vibrations, and the polarisability is by Clausius and Mossotti's relation. A single permittivity is a mean over directions, and the single index and the reflectance follow from the mean electronic permittivity. The principal indices are listed lowest first, and the birefringence is their spread.", "Tensors have x along a and y in the plane of a and b, and a Born tensor is that of the atom at its site's listed position, with a row for each direction of the field. An element's sites are numbered in the structure's order.", "The listed frequencies are harmonic, at Γ and transverse, with each degenerate set given once. Stability away from Γ wasn't calculated.", "The static permittivity is for a cell that keeps its shape, so it leaves out any part from a piezoelectric strain.", "The values leave out spin–orbit coupling.", "The remaining notes are on the crystal's structure and ground state.", "The gap in r²SCAN+rVV10 is typically 20 to 30% too narrow, by our tests."], "values": {"static_permittivity": 8.31, "electronic_permittivity": 4.56, "ionic_permittivity": 3.75, "refractive_index": 2.14, "principal_refractive_indices": [2.068, 2.152, 2.186], "birefringence": 0.118, "reflectance_below_the_gap": 0.131, "electronic_polarisability_Å3_per_formula_unit": 35.8, "static_permittivity_tensor": [[8.75, 0, 0], [0, 9.43, 0], [0, 0, 6.76]], "electronic_permittivity_tensor": [[4.78, 0, 0], [0, 4.63, 0], [0, 0, 4.28]], "born_charges_e": [{"site": "Na", "mean": 1.19, "tensor": [[1.12, -0.1, -0.21], [0.05, 1.16, -0.18], [-0.05, -0.06, 1.3]]}, {"site": "Zn", "mean": 1.84, "tensor": [[1.8, -0.32, 0], [0.53, 2.27, 0], [0, 0, 1.45]]}, {"site": "Sn", "mean": 2.95, "tensor": [[3.29, 0.38, 0.64], [0.2, 3.12, 0.04], [0.62, 0.16, 2.43]]}, {"site": "S1", "mean": -1.73, "tensor": [[-1.51, 0.47, -0.17], [0.32, -2.03, 0.07], [-0.01, -0.05, -1.65]]}, {"site": "S2", "mean": -1.69, "tensor": [[-2.3, 0.12, 0.78], [0.13, -1.22, -0.1], [0.69, -0.05, -1.54]]}, {"site": "S3", "mean": -1.64, "tensor": [[-1.51, 0.26, 0.39], [0.25, -2.16, -0.31], [0.29, -0.41, -1.26]]}], "infrared_active_frequencies_cm-1": [44, 47, 48, 65, 70, 71, 80, 81, 82, 89, 96, 99, 106, 114, 116, 120, 127, 130, 130, 150, 150, 157, 167, 169, 182, 192, 199, 203, 213, 268, 270, 273, 273, 279, 288, 307, 308, 314, 324, 327, 344, 350, 354, 369, 370, 374, 384], "permittivity_that_each_adds": [0.12, 0.01, 0.28, 0.06, 0.07, 0.0, 0.01, 0.16, 0.0, 0.09, 0.04, 0.03, 0.11, 0.0, 0.0, 0.11, 0.02, 0.08, 0.02, 0.32, 0.05, 0.08, 0.11, 0.1, 0.09, 0.03, 0.19, 0.15, 0.15, 0.19, 0.26, 0.02, 0.0, 0.15, 0.01, 0.09, 0.17, 0.0, 0.0, 0.03, 0.02, 0.01, 0.06, 0.05, 0.16, 0.01, 0.0], "other_optical_frequencies_cm-1": [52, 61, 81, 89, 105, 124, 138, 159, 186, 222, 275, 282, 312, 346, 359, 386], "highest_polar_longitudinal_frequency_cm-1": 396}, "structure": {"cell": {"a": 13.008, "b": 23.448, "c": 7.241}, "sites": [["Na", "16b", 0.0785, 0.2005, 0], ["Zn", "8a", 0, 0, 0.2376], ["Sn", "16b", 0.1225, 0.1111, 0.5143], ["S", "16b", 0.0372, 0.4208, 0.5545], ["S", "16b", 0.0547, 0.3629, 0.0762], ["S", "16b", 0.1044, 0.2648, 0.6724]], "relaxed_in": "r²SCAN+rVV10", "starting_structure": "a measured one from the Crystallography Open Database"}, "ground_state": {"method": "r²SCAN+rVV10", "program": "dft", "energy_above_hull_meV_per_atom": 45, "magnetic_order": "none"}, "notes_on_the_results": {"notes": ["Of the 3.75 that the ions add to the mean permittivity, 0.32 comes from the vibration at 150 cm⁻¹ (kinetic energy 55% S, 19% Na, 14% Sn and 13% Zn). The lowest vibration that adds 0.1 or more is at 44 cm⁻¹ (55% Sn, 30% S and 12% Na), and adds 0.12. The polar vibrations' mean frequency, weighted by what each adds and taken over inverse squares, is 104 cm⁻¹.", "The lowest optical vibration's kinetic energy is 55% Sn, 30% S and 12% Na, and the highest one's 77% S and 23% Sn."]}, "run_times": {"this_property": ["r²SCAN+rVV10 finite-difference Γ-point phonons with their ground state (22 atoms, 32 k-points): 2.9 min on 16 vCPUs (AMD EPYC).", "r²SCAN DFPT permittivity and Born charges with their ground state (22 atoms, 32 k-points, further k-points of its own for the field's response): 45 s on 16 vCPUs (AMD EPYC).", "Together these used 58 vCPU-minutes."]}}